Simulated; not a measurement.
{"formula": "Y3Pt9GaB2", "space_group": "P-3m1", "property": "electric field gradients and quadrupole couplings", "method": {"name": "r²SCAN", "program": "dft", "known_error": "These runs use's own PAW data, which differ from the ground state's."}, "notes": ["The gradients are for atoms at rest. Vzz is the tensor's principal value of largest size. A coupling is the size of eQVzz/h, for the isotope's tabulated quadrupole moment Q (Stone, IAEA, INDC(NDS)-0833, 2021). A site's number counts its element's sites in the structure's order.", "Spin–orbit coupling is left out, which can move the gradients at and beside Pt. In our tests it moved some heavy elements' by next to nothing, and Bi's in Bi₂Se₃ by over half."], "caution": "Some of these results are doubtful; see the notes after them.", "structure": {"cell": {"a": 5.686, "c": 9.157}, "sites": [["Y", "1a", 0, 0, 0], ["Y", "2d", "1/3", "2/3", 0.3949], ["Pt", "3e", 0.5, 0, 0], ["Pt", "6i", 0.1649, 0.8351, 0.7114], ["Ga", "1b", 0, 0, 0.5], ["B", "2d", "1/3", "2/3", 0.8502]], "relaxed_in": "r²SCAN", "starting_structure": "a calculated one from the Alexandria database"}, "values": {"sites": {"Y1": {"Vzz_1e21_V_per_m2": 2.42, "asymmetry": 0.0}, "Y2": {"Vzz_1e21_V_per_m2": 5.34, "asymmetry": 0.0}, "Pt1": {"Vzz_1e21_V_per_m2": -23.4, "asymmetry": 0.77, "Vzz_axis": "at 23° to its shortest bond (to B)"}, "Pt2": {"Vzz_1e21_V_per_m2": -17.1, "asymmetry": 0.04, "Vzz_axis": "at 30° to its shortest bond (to B)"}, "Ga": {"Vzz_1e21_V_per_m2": -10.2, "asymmetry": 0.0, "isotope": "69Ga", "quadrupole_coupling_size_MHz": 42.1, "highest_NQR_line_MHz": 21.0}, "B": {"Vzz_1e21_V_per_m2": -0.21, "asymmetry": 0.0, "isotope": "11B", "quadrupole_coupling_size_MHz": 0.209, "highest_NQR_line_MHz": 0.104}}}, "ground_state": {"method": "r²SCAN", "program": "dft", "energy_above_hull_meV_per_atom": 82, "magnetic_order": "none"}, "notes_on_the_results": {"notes": ["By Löwdin's projections in the DFT code, Pt1's d orbitals hold 8.95 electrons, and dxy + dx²−y² − (dxz + dyz)/2 − dz² is +0.25, with z along the axis of Vzz; Pt2's d orbitals hold 8.96 electrons, and dxy + dx²−y² − (dxz + dyz)/2 − dz² is +0.19, with z along the axis of Vzz. These counts move charge from anions to cations, so they compare only between sites with like neighbours, and to about 0.03 electron. A positive imbalance makes Vzz more positive, but uneven p orbitals, which aren't counted, often outweigh it.", "The gradient at Pt1 and Pt2 is what is left of large parts that cancel.", "At Y1, Y2, Ga and B, a coarser mesh of k-points may change the gradient by up to a quarter, or by 0.04 × 10²¹ V/m² where it is small.", "We haven't compared a gradient at Pt1 and Pt2 with measurement, so the known error doesn't cover it."]}, "run_times": {"this_property": ["r²SCAN single point with electric field gradients (15 atoms, 847 k-points): 3.5 min on 4 vCPUs (Intel Xeon).", "r²SCAN single point with electric field gradients on a coarser k-mesh as a check (15 atoms, 450 k-points): 64 s on 4 vCPUs (Intel Xeon).", "r²SCAN single point (15 atoms, 450 k-points): 19 s on 16 vCPUs (Intel Xeon).", "Together these used 23 vCPU-minutes."]}}